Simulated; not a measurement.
{"material": "amorphous SiO₂/largely crystalline HfO₂ with an oxide layer of 50% Gd and 50% P", "family": "dipole layers between amorphous silica and largely crystalline hafnia", "design": {"dopant": "P", "codopant": "Gd", "share": 50}, "added_cations_1e14_per_cm2": {"Gd": 3.63, "P": 3.63}, "method": "Learned potentials made this structure. NEP89 quenched the two films, and PET-MAD relaxed them, and then, with every mass set to 25 u, melted the middle of the stack at 5000 K, held it at 3200 K for 4.5 ps, cooled it to 1400 K in 9 ps and then to 100 K, and relaxed it. r²SCAN in VASP at 420 eV (PAW, Γ point, dipole correction) then relaxed it for up to 12 steps, towards 0.12 eV/Å. Atoms tagged 0 stayed where the potentials put them, and those tagged 2 moved as one body. A threshold shift is the vacuum step of a blank, which is the same stack with a layer of HfO₂, less this stack's. The learned potential is poor for open 4f shells, so it melted Y in place of Gd, and only the DFT relaxation tells the two apart. There Gd is trivalent, with its 4f electrons held in the core, so their levels are left out of the gap. In trials with P alone, no chain of bonds joined the silica to the hafnia in 3 of 16 cells. The shift of such a cell is that of two separate faces with the oxide between them, and not of a bonded gate stack. Our DFT code has no PAW file of Eu, Gd or Yb with 4f in the core, so VASP calculated these cells. The undoped ones are our DFT code's.", "check_against_measurements": "This method missed its check: for six elements, differences between mean shifts were 0.32 V off, where 0.25 was allowed and predicting no change gives 0.44. That supports a large change's direction, and not its size. The other quantities are unchecked. Measured with Gd alone, in other stacks: about −0.35 V from a cap of unknown dose, though +0.11 V without the gate's silicon overlayer (Caraveo-Frescas et al., Applied Physics Letters, 2012). No measured shift was compared for P.", "limits": "There is no silicon channel, gate metal or fixed charge, and the layer was put at the interface by hand. The potentials have no explicit long-range electrostatics. PET-MAD's energies favour large dipoles more than r²SCAN's do, so it probably exaggerates differences between layers. The slab's free faces can set its gap. The melt's height is fixed by an assumed volume for each oxide, which the added thickness mostly repeats.", "note": "This is one small glass. Its step scatters from glass to glass by 0.6 to 1.2 V, depending on the layer, so only the mean of many is a prediction. A state's shares are of its weight inside VASP's PAW spheres, and another division would give other shares.", "zero_of_the_shifts": "The blank only adds HfO₂ to HfO₂, which should shift nothing, yet its vacuum step lies 0.26 ± 0.05 V from that of the stack with no layer, for an unknown cause. So the zero of these shifts is unsure by about that much, and those from the blank were mostly more negative than the measured ones.", "threshold_shift_of_all_cells_V": {"mean": -0.364, "standard_error": 0.089, "cells": 127, "mean_from_the_stack_with_no_layer": -0.092}, "r2SCAN": {"vacuum_step_hafnia_less_silica_eV": -0.941, "slab_gap_eV": 4.377, "highest_filled_state_shares": {"Si": 0.0, "O": 0.94, "Hf": 0.04, "Gd": 0.02, "P": 0.0}, "lowest_empty_state_shares": {"Si": 0.0, "O": 0.12, "Hf": 0.79, "Gd": 0.08, "P": 0.0}, "threshold_shift_V": -0.854, "largest_force_left_eV_per_angstrom": 0.166, "dopants": {"Gd": {"effective_coordination_number": 5.0, "oxygen_bond_angstrom": 2.269, "share_of_its_oxygens_on_Si": 0.24, "share_of_its_oxygens_on_Hf": 0.48}, "P": {"effective_coordination_number": 3.94, "oxygen_bond_angstrom": 1.538, "share_of_its_oxygens_on_Si": 0.06, "share_of_its_oxygens_on_Hf": 0.56}}, "Si_O_Si_bridges": 46, "oxygens_on_one_Si": 4, "O_O_bonds": 0}, "structure_from_the_learned_potentials": {"cell_angstrom": [10.5, 10.5, 30.0], "elements": "Si O O Si O O Si O O O O O O O O O O O Si Si O Si O O O O Si Si O O Si O O Si Si O Si O Si Si O O O O Si Si O O O O O O O Si Si O O O Si Si Si O O Si O O O Si O O O Si O O O O Hf O O O O Hf O O O O Hf O O O O O O Hf O Hf O O Hf O O O O Hf Hf Hf Hf Hf O Hf Hf Hf Hf O Hf Hf Hf O Hf O O O O Hf O Hf O O O O O O O O O O Hf O O Hf O Hf O O O O Gd Gd O O O O P P P P O O Gd O O Gd O O O O O O", "tags": "001001101000110110010000100110111011001001111000011011011100100101110101111211211112112222121222212212221121211121221122111221112212122211222112111111111111111111111111", "positions_angstrom": [[9.808, 4.388, 6.167], [6.827, 3.411, 7.961], [9.551, 6.315, 12.349], [0.954, 9.727, 6.614], [6.502, 7.398, 5.618], [5.024, 6.859, 9.984], [2.965, 4.478, 9.352], [2.878, 5.903, 8.523], [8.72, 7.412, 9.967], [0.759, 0.532, 5.628], [5.803, 4.938, 6.17], [9.678, 7.114, 7.622], [5.251, 5.546, 12.338], [4.202, 0.963, 11.715], [9.866, 4.404, 7.782], [2.996, 8.297, 9.45], [9.511, 1.404, 12.065], [4.779, 7.23, 7.455], [6.358, 0.833, 6.602], [8.576, 0.293, 11.314], [8.28, 4.0, 5.772], [10.03, 7.358, 6.059], [0.396, 3.266, 5.674], [7.738, 0.859, 7.501], [6.405, 4.422, 10.3], [0.888, 8.255, 5.933], [6.811, 3.658, 6.364], [9.989, 6.803, 10.825], [2.244, 9.834, 11.394], [4.859, 0.7, 7.318], [0.1, 4.152, 9.167], [1.014, 8.558, 16.258], [5.702, 2.924, 12.351], [3.263, 0.778, 7.753], [5.814, 3.38, 9.196], [2.979, 4.617, 10.948], [3.914, 7.117, 8.798], [10.159, 9.804, 7.636], [5.692, 1.546, 11.46], [6.037, 6.415, 6.813], [4.265, 3.652, 8.78], [10.496, 3.798, 12.582], [5.87, 1.918, 9.894], [1.622, 3.73, 8.882], [5.017, 7.046, 11.591], [0.844, 1.93, 6.479], [7.196, 6.24, 7.972], [6.655, 10.052, 5.621], [10.175, 5.834, 5.492], [1.616, 1.88, 11.494], [10.498, 5.503, 10.04], [2.39, 1.992, 7.042], [0.829, 7.708, 11.01], [2.761, 0.812, 10.959], [7.415, 8.677, 6.015], [8.851, 9.38, 11.957], [10.015, 2.998, 10.141], [3.052, 0.919, 9.369], [9.21, 0.554, 8.148], [8.287, 7.394, 8.39], [0.084, 2.486, 11.567], [6.299, 2.237, 5.758], [8.869, 8.301, 5.371], [2.324, 8.299, 10.936], [10.222, 1.77, 7.679], [7.794, 4.46, 12.537], [6.982, 0.604, 11.781], [6.322, 4.35, 11.908], [7.6, 8.695, 7.658], [8.905, 0.38, 9.725], [2.43, 9.941, 7.282], [9.294, 4.837, 13.019], [8.266, 2.518, 18.655], [10.017, 0.181, 20.86], [2.819, 5.777, 20.795], [6.27, 9.024, 24.618], [2.883, 4.3, 18.982], [9.313, 8.796, 14.914], [2.772, 9.027, 24.62], [7.459, 4.007, 16.257], [4.661, 5.236, 18.931], [3.413, 1.117, 17.235], [9.746, 2.677, 20.757], [4.517, 6.621, 22.615], [9.736, 5.288, 20.98], [6.21, 2.583, 20.225], [4.515, 2.624, 24.192], [9.768, 6.585, 24.576], [1.018, 9.346, 22.806], [2.768, 3.772, 24.629], [7.941, 10.306, 19.205], [6.266, 1.331, 24.562], [2.527, 4.425, 16.944], [2.769, 10.461, 23.086], [1.011, 1.376, 22.606], [6.27, 10.462, 23.089], [4.514, 1.371, 22.606], [3.36, 7.368, 11.93], [9.77, 10.466, 23.092], [9.77, 9.029, 24.624], [2.712, 2.91, 20.502], [4.52, 9.344, 22.8], [8.019, 1.375, 22.61], [4.52, 7.878, 24.196], [1.081, 1.564, 20.562], [7.982, 1.449, 20.388], [1.016, 2.624, 24.196], [2.639, 8.492, 17.679], [6.263, 3.772, 24.619], [0.842, 6.57, 20.464], [7.999, 6.456, 20.503], [9.689, 3.932, 19.188], [8.021, 7.878, 24.197], [4.073, 2.704, 18.363], [6.267, 5.212, 23.095], [2.767, 5.213, 23.102], [4.714, 6.626, 20.378], [0.667, 2.309, 18.623], [1.019, 7.88, 24.201], [9.767, 1.333, 24.567], [0.952, 5.065, 19.116], [2.705, 0.358, 20.994], [6.262, 5.433, 21.047], [9.769, 5.215, 23.103], [8.022, 6.624, 22.614], [0.204, 1.815, 16.714], [9.582, 7.725, 20.374], [6.129, 0.15, 20.98], [8.019, 4.098, 22.809], [8.023, 9.346, 22.804], [4.224, 8.132, 19.074], [2.769, 6.585, 24.572], [5.315, 1.088, 16.288], [2.764, 1.33, 24.557], [1.018, 4.099, 22.814], [6.272, 6.582, 24.567], [6.066, 9.489, 19.203], [2.03, 10.427, 18.118], [4.514, 4.095, 22.804], [8.017, 2.626, 24.196], [9.766, 3.775, 24.628], [4.43, 1.574, 20.446], [1.391, 7.962, 19.166], [1.015, 6.626, 22.618], [6.065, 8.002, 12.234], [3.07, 6.796, 16.603], [6.397, 3.733, 18.311], [10.002, 9.373, 19.069], [9.278, 2.424, 15.278], [8.046, 5.173, 18.958], [1.966, 1.747, 15.987], [5.968, 9.7, 14.709], [8.879, 3.823, 15.8], [2.818, 5.472, 15.854], [10.019, 8.902, 16.251], [5.458, 10.062, 16.08], [6.516, 7.796, 20.184], [9.928, 3.966, 16.952], [2.971, 5.181, 13.03], [9.961, 10.438, 16.782], [6.301, 9.372, 17.157], [7.588, 8.82, 13.527], [4.029, 5.065, 14.973], [9.303, 8.142, 17.362], [9.216, 4.881, 14.655], [3.944, 9.649, 16.359], [4.608, 0.332, 18.894], [1.698, 5.574, 14.78]]}, "structure_after_r2SCAN": {"cell_angstrom": [10.5, 10.5, 30.0], "elements": "Si O O Si O O Si O O O O O O O O O O O Si Si O Si O O O O Si Si O O Si O O Si Si O Si O Si Si O O O O Si Si O O O O O O O Si Si O O O Si Si Si O O Si O O O Si O O O Si O O O O Hf O O O O Hf O O O O Hf O O O O O O Hf O Hf O O Hf O O O O Hf Hf Hf Hf Hf O Hf Hf Hf Hf O Hf Hf Hf O Hf O O O O Hf O Hf O O O O O O O O O O Hf O O Hf O Hf O O O O Gd Gd O O O O P P P P O O Gd O O Gd O O O O O O", "tags": "001001101000110110010000100110111011001001111000011011011100100101110101111211211112112222121222212212221121211121221122111221112212122211222112111111111111111111111111", "positions_angstrom": [[9.808, 4.388, 6.167], [6.827, 3.411, 7.961], [9.628, 6.382, 12.274], [0.954, 9.727, 6.614], [6.502, 7.398, 5.618], [5.013, 6.83, 9.977], [2.964, 4.473, 9.333], [2.878, 5.903, 8.523], [8.719, 7.439, 9.951], [0.759, 0.532, 5.628], [5.803, 4.938, 6.17], [9.678, 7.114, 7.622], [5.253, 5.582, 12.344], [4.21, 1.034, 11.73], [9.866, 4.404, 7.782], [3.03, 8.33, 9.428], [9.536, 1.45, 12.063], [4.779, 7.23, 7.455], [6.358, 0.833, 6.602], [8.61, 0.338, 11.305], [8.28, 4.0, 5.772], [10.03, 7.358, 6.059], [0.396, 3.266, 5.674], [7.738, 0.859, 7.501], [6.37, 4.456, 10.283], [0.888, 8.255, 5.933], [6.811, 3.658, 6.364], [10.027, 6.871, 10.767], [2.28, 9.878, 11.384], [4.859, 0.7, 7.318], [0.118, 4.193, 9.161], [0.845, 8.856, 16.114], [5.746, 2.975, 12.376], [3.263, 0.778, 7.753], [5.814, 3.39, 9.197], [2.99, 4.607, 10.921], [3.914, 7.117, 8.798], [10.159, 9.804, 7.636], [5.71, 1.596, 11.495], [6.037, 6.415, 6.813], [4.265, 3.652, 8.78], [10.533, 3.863, 12.574], [5.895, 1.942, 9.922], [1.622, 3.728, 8.853], [4.981, 7.052, 11.578], [0.844, 1.93, 6.479], [7.196, 6.24, 7.972], [6.655, 10.052, 5.621], [10.175, 5.834, 5.492], [1.622, 1.925, 11.452], [10.56, 5.573, 9.984], [2.39, 1.992, 7.042], [0.835, 7.805, 10.922], [2.783, 0.858, 10.958], [7.415, 8.677, 6.015], [8.837, 9.403, 11.898], [10.01, 3.066, 10.149], [3.077, 0.931, 9.366], [9.21, 0.554, 8.148], [8.287, 7.394, 8.39], [0.1, 2.541, 11.562], [6.299, 2.237, 5.758], [8.869, 8.301, 5.371], [2.339, 8.35, 10.908], [10.222, 1.77, 7.679], [7.842, 4.524, 12.417], [7.01, 0.646, 11.818], [6.33, 4.405, 11.892], [7.6, 8.695, 7.658], [8.918, 0.438, 9.722], [2.43, 9.941, 7.282], [9.317, 4.938, 12.934], [8.052, 2.908, 18.481], [9.761, 0.612, 20.679], [2.609, 6.187, 20.58], [6.046, 9.445, 24.385], [2.668, 4.724, 18.857], [9.167, 9.028, 14.759], [2.548, 9.448, 24.387], [7.314, 4.333, 16.054], [4.434, 5.666, 18.743], [3.229, 1.546, 17.043], [9.533, 3.098, 20.569], [4.293, 7.042, 22.382], [9.509, 5.7, 20.767], [5.983, 2.966, 20.027], [4.291, 3.044, 23.958], [9.544, 7.006, 24.343], [0.795, 9.767, 22.573], [2.544, 4.193, 24.396], [7.732, 10.717, 18.994], [6.042, 1.752, 24.329], [2.309, 4.896, 16.858], [2.545, 10.882, 22.853], [0.787, 1.797, 22.374], [6.047, 10.883, 22.856], [4.29, 1.792, 22.373], [3.332, 7.382, 11.89], [9.546, 10.886, 22.859], [9.546, 9.45, 24.391], [2.486, 3.314, 20.344], [4.296, 9.765, 22.567], [7.795, 1.796, 22.377], [4.296, 8.298, 23.963], [0.868, 1.998, 20.379], [7.778, 1.843, 20.181], [0.792, 3.044, 23.963], [2.463, 8.904, 17.49], [6.039, 4.193, 24.386], [0.622, 6.964, 20.252], [7.794, 6.862, 20.282], [9.465, 4.321, 18.994], [7.797, 8.299, 23.964], [3.82, 3.105, 18.218], [6.043, 5.633, 22.862], [2.543, 5.634, 22.869], [4.518, 7.053, 20.16], [0.434, 2.626, 18.452], [0.795, 8.301, 23.968], [9.543, 1.754, 24.334], [0.732, 5.43, 18.953], [2.473, 0.76, 20.758], [6.052, 5.865, 20.824], [9.545, 5.636, 22.87], [7.798, 7.045, 22.381], [0.061, 2.093, 16.559], [9.388, 8.111, 20.15], [5.897, 0.535, 20.747], [7.795, 4.519, 22.576], [7.799, 9.767, 22.571], [4.037, 8.566, 18.863], [2.545, 7.006, 24.34], [5.066, 1.547, 16.041], [2.541, 1.751, 24.324], [0.794, 4.52, 22.581], [6.048, 7.003, 24.334], [5.864, 9.907, 18.972], [1.788, 10.843, 17.827], [4.29, 4.516, 22.571], [7.793, 3.047, 23.963], [9.542, 4.196, 24.396], [4.213, 1.969, 20.234], [1.239, 8.341, 18.97], [0.791, 7.047, 22.386], [5.988, 8.078, 12.174], [2.973, 7.226, 16.433], [6.163, 4.136, 18.094], [9.839, 9.791, 18.873], [9.092, 2.667, 15.162], [7.844, 5.56, 18.758], [1.798, 2.218, 15.789], [5.703, 10.152, 14.475], [8.734, 4.08, 15.662], [2.685, 5.885, 15.755], [9.85, 9.18, 16.088], [5.232, 10.518, 15.853], [6.328, 8.185, 19.885], [9.763, 4.232, 16.816], [2.868, 5.206, 13.01], [9.788, 10.732, 16.544], [6.109, 9.864, 16.918], [7.385, 9.109, 13.454], [3.917, 5.363, 14.966], [9.122, 8.455, 17.206], [9.171, 5.107, 14.543], [3.739, 10.078, 16.162], [4.386, 0.738, 18.666], [1.6, 5.952, 14.649]]}, "run_times": ["melt and quench of 2 cells with the learned potential PET-MAD, 64 runs (168 atoms): 2,026 to 5,715 s each on 4 vCPUs (AMD EPYC, Intel Xeon).", "r²SCAN relaxation in VASP, 127 runs (168 atoms): 1,042 to 12,945 s each on 16 vCPUs (AMD EPYC, Intel Xeon).", "HSE06 single point in VASP, 4 runs (168 atoms): 2,112 to 3,821 s each on 16 vCPUs (AMD EPYC)."]}